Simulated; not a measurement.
{"formula": "SrCaNi10", "space_group": "Pmmm", "property": "magnetic ground state among collinear orders", "method": {"name": "r²SCAN", "program": "dft", "known_error": "On metals of V to Ni other than oxides and halides in our tests, it told rightly whether a magnet has a net moment or is an antiferromagnet in 82 of 96, made strong magnets' net moments 14% too large on average, and gave moments to 13 of 22 that have no magnetic order. Its competing phases and elements may have used any of our builds. Put on one zero, their energies agreed within 0.13 meV per atom in nine of ten, but about one magnetic run in fifty ended in another state."}, "notes": ["The moments are spins alone, and a site's is that within a sphere whose radius is about 0.4 of its atom's shortest bond.", "A label such as Ni1 counts that element's sites, in the structure's order.", "Moments that are too large can reverse the polarisation's sign, as they do in iron.", "In our tests r²SCAN made most magnetic metals' net moments too large, a few by over half. A weak moment can be several times too large, and even a large one may not be real."], "caution": "Some of these results are doubtful; see the notes after them.", "structure": {"cell": {"a": 3.89, "b": 4.949, "c": 8.584}, "sites": [["Sr", "1a", 0, 0, 0], ["Ca", "1g", 0, 0.5, 0.5], ["Ni", "1d", 0.5, 0, 0.5], ["Ni", "1f", 0.5, 0.5, 0], ["Ni", "2q", 0, 0, 0.3394], ["Ni", "2r", 0, 0.5, 0.1737], ["Ni", "4v", 0.5, 0.2528, 0.2552]], "relaxed_in": "r²SCAN", "starting_structure": "a calculated one from the Alexandria database"}, "values": {"magnetic_order": "ferromagnetic", "kind_of_order_is_decided_in_this_method": true, "net_moment_μB_per_formula_unit": 5.18, "magnetisation_T": 0.37, "site_moments_μB": {"Sr": -0.05, "Ca": -0.05, "Ni1": 0.61, "Ni2": 0.63, "Ni3": 0.58, "Ni4": 0.58, "Ni5": 0.62}, "spin_polarisation_at_fermi_level_percent": -70, "list_of_orders": [{"order": "parallel spins", "energy_meV_per_magnetic_atom": 0}, {"order": "no moments", "energy_meV_per_magnetic_atom": 46}]}, "ground_state": {"method": "r²SCAN", "program": "dft", "energy_above_hull_meV_per_atom": 22}, "notes_on_the_results": {"notes": ["By their coarse meshes of k-points, the list's energies can be several meV off.", "The polarisation is averaged over about 0.1 eV, and is negative since it favours the minority spin.", "This is the lowest state found from 13 collinear starts. The list's distances and energies, per Ni, are from rougher runs with fewer k-points, on the structure relaxed from parallel spins. With the two compared states relaxed and with the full k-points, the best other state lies 44 meV per Ni higher."]}}